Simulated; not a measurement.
{"material": "A free film of non-polar orthorhombic (Pbcn) Hf0.5Zr0.5O2 with (101) faces, 8 layers of cations thick, at its crystal's own lattice, with 3 × (H2O taken up) on each face of the cell", "series": ["A free film of non-polar orthorhombic (Pbcn) Hf0.5Zr0.5O2 with (101) faces, 8 layers of cations thick, at its crystal's own lattice, with both faces ended alike. What changes is the ending.", "A free film of Hf0.5Zr0.5O2 with faces that come from the fluorite cube's {110}, 8 layers of cations thick, at its crystal's own lattice, with 3 × (H2O taken up) on each face of the cell. What changes is the phase and its face.", "A free film of a compound in the phase non-polar orthorhombic (Pbcn) with (101) faces, 8 layers of cations thick, at its crystal's own lattice, with 3 × (H2O taken up) on each face of the cell. What changes is the compound.", "A free film of non-polar orthorhombic (Pbcn) Hf0.5Zr0.5O2 with (101) faces, 8 layers of cations thick, at its crystal's own lattice, with n × (H2O taken up) on each face of the cell. What changes is the number n."], "method": "Plane-wave PAW DFT in VASP 6.6.1, with static nuclei and a 600 eV cutoff, on a neutral periodic film of Hf8Zr8O38H12 with 14 Å of vacuum and a dipole correction. It was cut from the crystal's r²SCAN+rVV10 structure (indexed on a cell of 4.949, 5.694 and 5.209 Å at 90.0°, 90.0° and 90.0°), with a face of 5.694 × 7.185 Å at 90.0°. Hf and Zr fill alternate planes, which cross the film. Energies are on a 2×1 k-mesh that is shifted off Γ. Levels are on a 2×2 one with Γ, which can miss a band's edge, and so are HSE06's energies, as differences from r²SCAN+rVV10's. One-shot HSE06 is HSE06's energy and levels on r²SCAN+rVV10's orbitals, without self-consistency. There is no vibrational energy, substrate or electrode. The learned potential PET-MAD, with an electrostatic term of ours, relaxed 2628 arrangements of a face on 3 cuts of the crystal, with the inside held, and then 96 whole films. It also relaxed 9 starts made from the forms that like films take at another thickness or strain, in a smaller cell or in a like compound, or from its own with Hf and Zr exchanged. With steps from PET-MAD, r²SCAN+rVV10 relaxed 3 structures, and this is the lowest that keeps the phase. The others ended +0.04 and +0.04 eV from it. No larger cell was searched, and no other phase unless this film or a like one fell into it. Every atom was free, with no symmetry. The other functionals' values are single points on that structure and on its crystal's. By our own marks, a film keeps its phase if at most a twentieth of its middle layers' bonds break, as few are new, and as vectors they lie within 0.35 Å of the crystal's on average. A bond that moves by over 1.2 Å counts as broken.", "known_errors": ["r²SCAN+rVV10's adsorption energies of water, with no vibrations, against 10 heats measured on oxides' powders: 39% off on average (our mark is 25%), and 10 are too large in size; the changes between them are 59% off (mark 50%), and 26 of 33 go the right way. This missed our marks.", "r²SCAN+rVV10's adsorption energies of water and ammonia, with no vibrations, against 6 from thermal desorption off single faces of TiO2 and MgO: 24% off on average (our mark is 25%), and 5 are too large in size; the changes between them are 40% off (mark 50%), and 6 of 6 go the right way. This met our marks.", "r²SCAN+rVV10's surface energies with water, against 7 measured on powders: 62% off on average (our mark is 25%), and 0 are too large in size; the changes between them are 92% off (mark 50%), and 13 of 17 go the right way. This missed our marks.", "The crystals' ionisation energies in HSE06, one-shot or self-consistent, against 9 from photoemission on oxides and GaN: 7% off on average (our mark is 10%), and 3 are too large in size; the changes between them are 71% off (mark 50%), and 24 of 27 go the right way. This missed our marks.", "A search with twice the effort, from another seed, found a lower form, by over 0.02 J/m², in 3 of 34 films with an ending or moved ions that keep their phase. The largest gain was 0.09 J/m², or 8% of their mean surface energy.", "The records give the forms so found, but a film with no such start may have missed as much.", "With hydrogen on the faces, the levels depend on which of several nearly tied arrangements is lowest. In 33 of our first 94 watered films with several forms, those within 0.1 eV of each other differed by over 0.5 eV in the vacuum's step, and by up to 1.9 eV, or 30% of an ionisation energy.", "In PBEsol, Quantum ESPRESSO's energies for each area differ from VASP's by 1.1% on average, in 82 of our bare films.", "On average over the 306 of our bare Hf0.5Zr0.5O2 films that had both, one-shot HSE06 differs from self-consistent HSE06 by 0.2% in the energy for each area, +0.05 eV (+0.6%) in the ionisation energy and +0.13 eV (+2.4%) in the gap."], "doubts": ["Some of these results are doubtful; see the notes after them."], "thickness_at_the_crystal's_density_nm": 1.44, "r²SCAN+rVV10_phase": "Of the 66 bonds that its middle has as cut, it has broken 0, and it has made 0 new. As vectors they lie 0.04 Å from the crystal's. The coordination there is 5.8. So it keeps its phase.", "energies": {"about": "The film's energy over that of its crystal and the gases, for the area of its two faces, so it's their mean. The cell takes up 6 H2O, as free molecules at 0 K.", "surface_energy_J_per_m2": {"r²SCAN+rVV10": -0.059, "r²SCAN": -0.112, "PBEsol": -0.148, "LDA": -0.377, "one-shot HSE06": -0.036}, "the_compound's_usual_phase": "monoclinic (P2₁/c)", "the_film's_energy_over_that_phase's_crystal_and_the_gases_meV_per_cation": {"r²SCAN+rVV10": 113.0, "r²SCAN": 71.5, "PBEsol": 98.9, "LDA": 74.0, "one-shot HSE06": 70.8}, "its_own_crystal's_part_of_that_meV_per_cation": {"r²SCAN+rVV10": 131.9, "r²SCAN": 107.4, "PBEsol": 146.2, "LDA": 194.4, "one-shot HSE06": 82.2}, "coverage": "7.33 × (H2O taken up) per nm²", "energy_of_the_change_from_the_bare_film_eV": {"for": "each (H2O taken up)", "r²SCAN+rVV10": -1.558, "r²SCAN": -1.441, "PBEsol": -1.34, "LDA": -1.682, "one-shot HSE06": -1.327, "methods_agree_on_the_sign": "yes"}}, "r²SCAN+rVV10_stress": {"about": "The film's stress beyond its crystal's, as the mean of its two faces. It's positive where a face would shrink, and x is along the cell's first axis.", "surface_stress_N_per_m": {"xx": 0.58, "yy": 0.3, "xy": -0.36}}, "levels_eV": {"the_top's_vacuum_over_the_bottom's": {"r²SCAN+rVV10": 0.01, "r²SCAN": 0.01, "PBEsol": 0.0, "LDA": -0.01}, "about_the_edges": "Against the vacuum beside each face. The film's own edges are its last filled and first empty levels, wherever in the film they lie. The crystal's edges are those of the bulk, placed by the mean potential at the middle layers' cations, so they leave out surface states and confinement.", "the_film's_own_edges": {"r²SCAN+rVV10": {"top": {"ionisation_energy": 6.22, "electron_affinity": 1.21}, "bottom": {"ionisation_energy": 6.21, "electron_affinity": 1.2}, "gap": 5.01}, "one-shot HSE06": {"top": {"ionisation_energy": 7.01, "electron_affinity": 0.74}, "bottom": {"ionisation_energy": 7.0, "electron_affinity": 0.73}, "gap": 6.27}}, "the_crystal's_edges": {"r²SCAN+rVV10": {"top": {"ionisation_energy": 6.35, "electron_affinity": 1.22}, "bottom": {"ionisation_energy": 6.34, "electron_affinity": 1.22}, "gap": 5.12}, "one-shot HSE06": {"top": {"ionisation_energy": 7.1, "electron_affinity": 0.77}, "bottom": {"ionisation_energy": 7.09, "electron_affinity": 0.76}, "gap": 6.33}}, "change_in_the_crystal's_ionisation_energy_from_the_bare_film_as_the_faces'_mean": {"r²SCAN+rVV10": -0.9, "one-shot HSE06": -0.9, "methods_agree_on_the_sign": "yes"}}, "r²SCAN+rVV10_structure": {"about": "Coordinations are Hoppe's effective ones, with their weighted bond lengths. An anion's charge is Bader's, with its hydrogens'. A face's anions are those down to 1.2 Å under its outer layer of cations.", "space_group_within_0.05_A": "P1", "its_cut_leaves_two_like_faces": true, "the_crystal": {"coordination": 5.8, "bond_A": 2.089, "bader_charge_e": 2.68, "anions": ["8 O on 3 cations at 2.10 Å, -1.34 e"]}, "layers_of_cations_from_the_top": {"coordination": [5.4, 5.9, 5.8, 5.8, 5.8, 5.8, 5.9, 5.7], "bond_A": [2.075, 2.087, 2.089, 2.09, 2.091, 2.091, 2.089, 2.088], "bader_charge_e": [2.68, 2.69, 2.68, 2.68, 2.68, 2.68, 2.69, 2.7]}, "spacings_between_them_A": [1.839, 1.774, 1.808, 1.783, 1.809, 1.762, 1.866], "their_changes_from_the_crystal's_percent": [2.5, -1.1, 0.8, -0.6, 0.8, -1.8, 4.0], "each_face's_anions_and_any_foreign_ones_inside": {"top": ["1 O on 2 cations at 2.00 Å, -1.29 e", "1 O on 3 cations at 2.11 Å, -1.33 e", "2 OH on 1 cation at 2.03 Å, -0.69 e", "2 OH on 2 cations at 2.16 Å, -0.69 e", "1 OH2 on 1 cation at 2.45 Å, -0.01 e"], "bottom": ["1 O on 2 cations at 1.99 Å, -1.29 e", "1 O on 3 cations at 2.11 Å, -1.34 e", "2 OH on 1 cation at 2.10 Å, -0.70 e", "2 OH on 2 cations at 2.15 Å, -0.69 e", "1 OH2 on 1 cation at 2.18 Å, +0.00 e"]}, "cell_A": [[5.694, 0.0, 0.0], [0.0, 7.185, 0.0], [0.0, 0.0, 32.1]], "fractional_positions": {"H": "0.6431 0.5609 0.7824; 0.1110 0.0099 0.7728; 0.6426 0.8963 0.7590; 0.3348 0.0518 0.7452; 0.2895 0.3719 0.7214; 0.3274 0.7949 0.7159; 0.7093 0.4801 0.2863; 0.7536 0.9140 0.2849; 0.5635 0.2479 0.2594; 0.3805 0.4087 0.2462; 0.9198 0.2917 0.2343; 0.2931 0.6850 0.2176", "O": "0.6570 0.6452 0.7595; 0.6310 0.0232 0.7479; 0.1593 0.0356 0.7447; 0.9236 0.3593 0.7047; 0.4298 0.3595 0.7045; 0.3943 0.7521 0.6899; 0.9018 0.8005 0.6855; 0.1191 0.0859 0.6536; 0.6153 0.1128 0.6471; 0.6086 0.5098 0.6370; 0.1068 0.5325 0.6287; 0.8978 0.8254 0.5958; 0.3980 0.8479 0.5912; 0.4003 0.2487 0.5801; 0.8995 0.2654 0.5744; 0.1031 0.5595 0.5402; 0.6035 0.5841 0.5347; 0.6028 0.9847 0.5242; 0.1043 0.0082 0.5185; 0.9001 0.3003 0.4847; 0.4004 0.3223 0.4796; 0.4031 0.7227 0.4673; 0.9027 0.7429 0.4631; 0.1049 0.0376 0.4291; 0.6000 0.0575 0.4231; 0.6078 0.4550 0.4123; 0.1047 0.4858 0.4078; 0.8980 0.7812 0.3740; 0.4018 0.7868 0.3668; 0.3818 0.1855 0.3551; 0.8834 0.2152 0.3505; 0.1179 0.5028 0.3203; 0.6291 0.5412 0.3096; 0.6044 0.9317 0.2991; 0.1075 0.9405 0.2946; 0.8720 0.2781 0.2628; 0.3926 0.2746 0.2561; 0.3505 0.6258 0.2423", "Hf": "0.7061 0.5748 0.6990; 0.1736 0.8098 0.6402; 0.6802 0.0461 0.5857; 0.1839 0.2842 0.5294; 0.6850 0.5215 0.4736; 0.1869 0.7639 0.4175; 0.6674 0.9934 0.3622; 0.1431 0.2124 0.3059", "Zr": "0.8294 0.0929 0.6974; 0.3189 0.3141 0.6416; 0.8105 0.5428 0.5856; 0.3125 0.7832 0.5292; 0.8133 0.0211 0.4739; 0.3149 0.2608 0.4173; 0.8255 0.5038 0.3629; 0.3153 0.7233 0.3028"}}, "notes_on_the_results": {"doubts": ["The bare film that its change counts from is only metastable, 0.20 J/m² over one that has left the phase, in r²SCAN+rVV10."]}, "run_times": ["a crystal's r²SCAN+rVV10 relaxation in VASP, with steps from PET-MAD, 2 runs (12 atoms): 255 to 406 s each on 16 vCPUs (AMD EPYC).", "a search of the faces with the learned potential PET-MAD, 10 runs (48 to 66 atoms): 217 to 1,058 s each on 16 vCPUs (AMD EPYC, Intel Xeon).", "a film's r²SCAN+rVV10 relaxation in VASP, with steps from PET-MAD, 10 runs (48 to 66 atoms): 443 to 2,168 s each on 16 vCPUs (AMD EPYC, Intel Xeon).", "relaxations with the learned potential PET-MAD, 7 runs (48 to 66 atoms): 41 to 104 s each on 8 vCPUs (AMD EPYC, Intel Xeon).", "a film's single points in VASP, in r²SCAN+rVV10, r²SCAN, PBEsol and the LDA, with Bader's charges by critic2, 2 runs (48 to 66 atoms): 978 to 1,004 s each on 16 vCPUs (Intel Xeon).", "a film's one-shot HSE06 single point in VASP, after one in r²SCAN+rVV10, 2 runs (48 to 66 atoms): 924 to 1,105 s each on 16 vCPUs (AMD EPYC).", "a crystal's single points in VASP, in r²SCAN+rVV10, r²SCAN, PBEsol and the LDA, with Bader's charges by critic2 (12 atoms): 194 s on 8 vCPUs (Intel Xeon).", "a crystal's one-shot HSE06 single point in VASP, after one in r²SCAN+rVV10, 3 runs (12 atoms): 189 to 210 s each on 8 vCPUs (AMD EPYC, Intel Xeon).", "a crystal's single points in VASP, in r²SCAN+rVV10, r²SCAN, PBEsol and the LDA, with Bader's charges by critic2, 2 runs (12 atoms): 199 to 322 s each on 16 vCPUs (AMD EPYC, Intel Xeon).", "a film's HSE06 single point in VASP, after one in r²SCAN+rVV10 (48 atoms): 4,592 s on 32 vCPUs (AMD EPYC).", "a crystal's HSE06 single point in VASP, after one in r²SCAN+rVV10 (12 atoms): 1,028 s on 32 vCPUs (AMD EPYC).", "a molecule's r²SCAN+rVV10 relaxation in VASP, and its single points in the other functionals (3 atoms): 457 s on 16 vCPUs (AMD EPYC)."]}